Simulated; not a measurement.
{"formula": "K2HgCl4·H2O", "space_group": "Pbam", "property": "phonon spectrum", "method": {"name": "harmonic phonons by finite displacements in r²SCAN", "program": "The DFT code for the forces and phonopy 4.13 for the interpolation, with our own scripts for the force constants and sums", "known_error": "In our tests of r²SCAN on insulators without moments, the highest optical frequency at Γ, without any longitudinal shift, was typically 1.3% from the measured one (91 crystals) and the entropy at 298 K 1.2% (62), with nine in ten within about 6 and 4%, but one soft polar mode was 30% too low."}, "notes": ["The force constants are from frozen waves at 8 distinct wavevectors, on a superlattice that is at least 16 Å across.", "The LO–TO splitting is from Born charges and ε∞ found by perturbation theory with r²SCAN.", "The optical frequencies at Γ are without the shift of the longitudinal modes.", "The sums over the modes are given whether or not the crystal survives to each temperature, and leave out anharmonicity and thermal expansion.", "An instability between the calculated wavevectors could be missed, as could a weak one to a uniform strain.", "The Debye temperature is that of a Debye spectrum with the same mean frequency, and can lie far from the usual one, which rests on the sound waves.", "The dispersion's lines are in the reciprocal axes of the conventional cell, and run from Γ up to the wave that doubles the primitive cell. A point with * is interpolated, which is least sure for the lowest branches, and can make a real mode imaginary. At ζ = 0 the longitudinal modes have their shift for that direction. Only the lowest and the highest modes are listed, and … stands for the rest.", "Wavevectors q are in the reciprocal axes of the conventional cell.", "The values leave out spin–orbit coupling.", "The remaining notes are on the crystal's structure and ground state.", "The gap in r²SCAN is typically 20 to 30% too narrow, by our tests."], "structure": {"cell": {"a": 8.25, "b": 11.718, "c": 8.847}, "sites": [["K", "4g", 0.0807, 0.3436, 0], ["K", "4h", 0.1028, 0.3068, 0.5], ["Hg", "4e", 0, 0, 0.2304], ["O", "4f", 0, 0.5, 0.2317], ["H", "8i", 0.0879, 0.5232, 0.2983], ["Cl", "4g", 0.2041, 0.0764, 0], ["Cl", "4h", 0.2494, 0.0602, 0.5], ["Cl", "8i", 0.1189, 0.8119, 0.2527]], "relaxed_in": "r²SCAN", "starting_structure": "a measured one from the Crystallography Open Database"}, "values": {"has_imaginary_modes": false, "highest_frequency_cm-1": 3635, "optical_frequencies_at_gamma_cm-1": [20, 22, 24, 27, 35, 42, 43, 46, 50, 50, 52, 55, 61, 61, 62, 67, 72, 73, 75, 76, 76, 77, 81, 83, 83, 85, 88, 93, 93, 93, 96, 96, 97, 98, 100, 102, 102, 104, 105, 106, 108, 108, 108, 111, 112, 114, 115, 116, 123, 123, 124, 125, 125, 126, 128, 130, 130, 133, 134, 135, 136, 136, 140, 140, 142, 145, 147, 148, 149, 149, 151, 155, 158, 158, 159, 164, 180, 187, 187, 196, 196, 205, 206, 207, 216, 243, 248, 250, 254, 288, 289, 290, 295, 454, 454, 470, 471, 600, 607, 608, 619, 646, 648, 652, 654, 1620, 1621, 1632, 1633, 3547, 3548, 3559, 3559, 3603, 3603, 3624, 3624], "highest_longitudinal_frequency_at_gamma_cm-1": 3635, "frequencies_at_zone_boundary_cm-1": {"q = (1/2, 0, 0)": [15, 15, 24, 24, 31, 31, 42, 42, 44, 44, 47, 47, 51, 51, 58, 58, 61, 61, 67, 67, 72, 72, 76, 76, 79, 79, 82, 82, 87, 87, 91, 91, 91, 91, 93, 93, 98, 98, 101, 101, 103, 103, 104, 104, 108, 108, 111, 111, 118, 118, 119, 119, 124, 124, 125, 125, 129, 129, 132, 132, 135, 135, 136, 136, 145, 145, 145, 145, 147, 147, 153, 153, 154, 154, 154, 154, 164, 164, 178, 178, 183, 183, 199, 199, 207, 207, 209, 209, 245, 245, 252, 252, 288, 288, 293, 293, 454, 454, 476, 476, 604, 604, 614, 614, 649, 649, 650, 650, 1620, 1620, 1632, 1632, 3547, 3547, 3559, 3559, 3603, 3603, 3631, 3631], "q = (1/2, 1/2, 0)": [15, 15, 24, 24, 35, 35, 44, 44, 45, 45, 45, 45, 51, 51, 54, 54, 55, 55, 71, 71, 78, 78, 80, 80, 80, 80, 81, 81, 89, 89, 89, 89, 89, 89, 92, 92, 93, 93, 102, 102, 104, 104, 106, 106, 108, 108, 115, 115, 117, 117, 117, 117, 119, 119, 126, 126, 131, 131, 132, 132, 133, 133, 135, 135, 142, 142, 145, 145, 148, 148, 154, 154, 154, 154, 155, 155, 170, 170, 176, 176, 184, 184, 198, 198, 206, 206, 208, 208, 245, 245, 252, 252, 289, 289, 294, 294, 455, 455, 476, 476, 604, 604, 617, 617, 648, 648, 650, 650, 1620, 1620, 1632, 1632, 3547, 3547, 3559, 3559, 3603, 3603, 3631, 3631], "q = (0, 1/2, 0)": [17, 17, 23, 23, 24, 24, 34, 34, 38, 38, 47, 47, 50, 50, 57, 57, 62, 62, 70, 70, 73, 73, 75, 75, 82, 82, 86, 86, 86, 86, 88, 88, 92, 92, 94, 94, 97, 97, 102, 102, 104, 104, 108, 108, 108, 108, 113, 113, 113, 113, 120, 120, 125, 125, 126, 126, 127, 127, 128, 128, 132, 132, 136, 136, 142, 142, 147, 147, 147, 147, 150, 150, 150, 150, 151, 151, 173, 173, 173, 173, 188, 188, 197, 197, 207, 207, 210, 210, 245, 245, 251, 251, 289, 289, 299, 299, 454, 454, 471, 471, 604, 604, 620, 620, 650, 650, 650, 650, 1620, 1620, 1633, 1633, 3547, 3547, 3559, 3559, 3603, 3603, 3625, 3625], "q = (0, 0, 1/2)": [21, 22, 28, 30, 30, 30, 32, 37, 38, 43, 48, 49, 56, 57, 62, 67, 68, 69, 70, 72, 73, 73, 74, 77, 78, 82, 82, 83, 84, 85, 85, 86, 88, 89, 89, 89, 97, 98, 99, 100, 100, 100, 103, 103, 113, 113, 114, 116, 118, 119, 119, 122, 123, 124, 125, 126, 127, 129, 129, 129, 132, 138, 139, 142, 142, 143, 146, 146, 149, 149, 150, 151, 154, 155, 158, 158, 160, 166, 175, 177, 190, 192, 192, 193, 201, 208, 210, 213, 247, 248, 250, 252, 289, 289, 291, 292, 461, 462, 463, 463, 599, 607, 609, 618, 646, 648, 651, 654, 1622, 1627, 1631, 1633, 3549, 3555, 3558, 3558, 3603, 3603, 3624, 3624], "q = (1/2, 1/2, 1/2)": [23, 23, 33, 33, 34, 34, 40, 40, 41, 41, 44, 44, 52, 52, 59, 59, 59, 59, 64, 64, 72, 72, 73, 73, 81, 81, 84, 84, 84, 84, 93, 93, 95, 95, 96, 96, 96, 96, 97, 97, 104, 104, 107, 107, 112, 112, 114, 114, 115, 115, 122, 122, 124, 124, 128, 128, 128, 128, 130, 130, 134, 134, 135, 135, 141, 141, 142, 142, 144, 144, 150, 150, 158, 158, 160, 160, 165, 165, 167, 167, 194, 194, 194, 194, 206, 206, 209, 209, 248, 248, 248, 248, 291, 291, 292, 292, 462, 462, 472, 472, 606, 606, 614, 614, 648, 648, 650, 650, 1621, 1621, 1630, 1630, 3550, 3550, 3556, 3556, 3603, 3603, 3629, 3629], "q = (1/2, 0, 1/2)": [24, 24, 30, 30, 34, 34, 38, 38, 41, 41, 42, 42, 55, 55, 56, 56, 62, 62, 70, 70, 74, 74, 74, 74, 76, 76, 80, 80, 86, 86, 89, 89, 93, 93, 95, 95, 97, 97, 100, 100, 102, 102, 109, 109, 112, 112, 116, 116, 121, 121, 123, 123, 125, 125, 125, 125, 129, 129, 130, 130, 135, 135, 139, 139, 141, 141, 142, 142, 142, 142, 145, 145, 154, 154, 157, 157, 164, 164, 173, 173, 193, 193, 194, 194, 206, 206, 210, 210, 248, 248, 248, 248, 290, 290, 291, 291, 462, 462, 471, 471, 604, 604, 614, 614, 648, 648, 651, 651, 1622, 1622, 1630, 1630, 3550, 3550, 3557, 3557, 3603, 3603, 3629, 3629], "q = (0, 1/2, 1/2)": [25, 25, 26, 26, 31, 31, 34, 34, 42, 42, 50, 50, 57, 57, 60, 60, 66, 66, 69, 69, 75, 75, 80, 80, 82, 82, 83, 83, 83, 83, 87, 87, 88, 88, 90, 90, 95, 95, 100, 100, 103, 103, 103, 103, 110, 110, 110, 110, 121, 121, 123, 123, 123, 123, 126, 126, 126, 126, 130, 130, 130, 130, 135, 135, 139, 139, 145, 145, 150, 150, 152, 152, 154, 154, 162, 162, 166, 166, 172, 172, 191, 191, 193, 193, 206, 206, 208, 208, 248, 248, 249, 249, 292, 292, 292, 292, 461, 461, 463, 463, 605, 605, 615, 615, 649, 649, 651, 651, 1624, 1624, 1632, 1632, 3552, 3552, 3558, 3558, 3603, 3603, 3624, 3624]}, "dispersion_cm-1": {"(ζ, 0, 0)": {"ζ = 0": [0, 0, 0, 20, 22, 24, 27, 35, 42, 44, 46, 50, 50, 52, 55, 61, 61, "…", 3559, 3603, 3603, 3624, 3635], "ζ = 1/4*": [11, 17, 18, 23, 24, 28, 34, 38, 40, 43, 48, 49, 51, 51, 54, "…", 3559, 3603, 3603, 3627, 3634], "ζ = 1/2": [15, 15, 24, 24, 31, 31, 41, 41, 44, 44, 47, 47, 51, 51, 58, 58, 61, 61, 67, 67, 72, 72, 76, 76, 79, 79, 83, 83, 87, 87, "…", 1632, 1632, 3547, 3547, 3559, 3559, 3603, 3603, 3631, 3631]}, "(0, ζ, 0)": {"ζ = 0": [0, 0, 0, 20, 22, 24, 27, 35, 42, 43, 46, 50, 50, 52, 55, 61, 61, "…", 3559, 3603, 3603, 3624, 3625], "ζ = 1/4*": [10, 12, 19, 22, 23, 24, 28, 31, 42, 43, 47, 49, 50, 50, 52, "…", 3559, 3603, 3603, 3624, 3625], "ζ = 1/2": [17, 17, 23, 23, 24, 24, 34, 34, 38, 38, 47, 47, 49, 49, 57, 57, 62, 62, 70, 70, 73, 73, 75, 75, 82, 82, 86, 86, 86, 86, "…", 1633, 1633, 3547, 3547, 3559, 3559, 3603, 3603, 3625, 3625]}, "(0, 0, ζ)": {"ζ = 0": [0, 0, 0, 20, 22, 24, 35, 42, 43, 43, 46, 50, 50, 52, 55, 61, 61, "…", 3559, 3603, 3603, 3624, 3624], "ζ = 1/4*": [14, 14, 22, 24, 24, 27, 34, 40, 44, 44, 47, 49, 51, 56, 57, "…", 3559, 3559, 3603, 3603, 3624, 3624], "ζ = 1/2": [21, 22, 28, 30, 30, 30, 32, 37, 38, 43, 48, 49, 56, 57, 61, "…", 3558, 3603, 3603, 3624, 3624]}}, "density_of_states": {"bin_width_cm-1": 200, "percent_of_modes": [70, 10, 3, 7, 0, 0, 0, 0, 3, 0, 0, 0, 0, 0, 0, 0, 0, 3, 3]}, "mean_frequency_cm-1": 449, "mean_frequency_by_element_cm-1": {"K": 108, "Hg": 62, "O": 325, "H": 1665, "Cl": 138}, "debye_temperature_of_the_mean_frequency_K": 860, "widest_gap_cm-1": 1914, "branch_groups": [{"branches": 88, "range_cm-1": [0, 217], "kinetic_energy_percent": {"Cl": 47, "K": 27, "Hg": 13, "O": 12}}, {"branches": 4, "range_cm-1": [243, 254], "kinetic_energy_percent": {"Cl": 98}}, {"branches": 4, "range_cm-1": [288, 303], "kinetic_energy_percent": {"Cl": 78, "Hg": 22}}, {"branches": 4, "range_cm-1": [454, 477], "kinetic_energy_percent": {"H": 96}}, {"branches": 4, "range_cm-1": [599, 623], "kinetic_energy_percent": {"H": 95}}, {"branches": 4, "range_cm-1": [646, 654], "kinetic_energy_percent": {"H": 100}}, {"branches": 4, "range_cm-1": [1620, 1633], "kinetic_energy_percent": {"H": 93}}, {"branches": 4, "range_cm-1": [3547, 3559], "kinetic_energy_percent": {"H": 96}}, {"branches": 2, "range_cm-1": [3603, 3603], "kinetic_energy_percent": {"H": 92}}, {"branches": 2, "range_cm-1": [3624, 3635], "kinetic_energy_percent": {"H": 92}}], "zero_point_energy_meV_per_atom": 83.4, "vibrational_free_energy_meV_per_atom": {"50 K": 82, "100 K": 77, "200 K": 55, "298 K": 23, "600 K": -111, "1000 K": -343}, "vibrational_entropy_J_per_K_mol_atoms": {"50 K": 6.1, "100 K": 14.6, "200 K": 26.7, "298 K": 34.7, "600 K": 49.7, "1000 K": 61.2}, "isochoric_heat_capacity_J_per_K_mol_atoms": {"50 K": 9.2, "100 K": 15.3, "200 K": 19.2, "298 K": 20.6, "600 K": 22.2, "1000 K": 23.0}, "isochoric_specific_heat_at_298_K_J_per_g_K": 0.47, "mean_on_site_force_constant_N_per_m": {"K": 30, "Hg": 104, "O": 551, "H": 274, "Cl": 49}, "rms_displacement_along_one_axis_at_298_K_Å": {"K": 0.169, "Hg": 0.189, "O": 0.194, "H": 0.217, "Cl": 0.166}, "rms_displacement_along_one_axis_at_0_K_Å": {"K": 0.068, "Hg": 0.048, "O": 0.089, "H": 0.152, "Cl": 0.067}, "rms_displacement_by_axis_at_298_K_Å": {"K": {"a": 0.165, "b": 0.161, "c": 0.18}, "Hg": {"a": 0.195, "b": 0.146, "c": 0.218}, "O": {"a": 0.174, "b": 0.23, "c": 0.174}, "H": {"a": 0.197, "b": 0.226, "c": 0.227}, "Cl": {"a": 0.166, "b": 0.152, "c": 0.179}}}, "ground_state": {"method": "r²SCAN", "program": "dft", "energy_above_hull_meV_per_atom": 0, "magnetic_order": "none"}, "notes_on_the_results": {"notes": ["The zone's boundary is listed only where a wave doubles the cell. The softest mode there has 91% of its kinetic energy on Hg, and moves the atoms mostly along c. Hg moves furthest."]}, "run_times": {"this_property": ["r²SCAN single point, 149 runs: from 16 s (40 atoms, 32 k-points) to 2.1 min (80 atoms, 16 k-points) on 16 vCPUs, summing to 1.8 h.", "r²SCAN DFPT permittivity and Born charges with their ground state (40 atoms, 18 k-points, further k-points of its own for the field's response): 68 s on 16 vCPUs (Intel Xeon).", "phonopy, phonon spectrum and thermal properties from given force constants (40 atoms): 9 s on 4 vCPUs (AMD EPYC).", "phonopy, phonon density of states from given force constants (40 atoms): 4 s on 4 vCPUs (AMD EPYC).", "phonopy, phonon dispersion from given force constants (40 atoms): 4 s on 4 vCPUs (AMD EPYC).", "Together these used 29 vCPU-hours."]}}